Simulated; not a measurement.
{"formula": "Ba2(PO4)I", "space_group": "P2_1/c", "property": "refractive index and optical absorption", "method": {"name": "r²SCAN by independent particles, moved to HSE06's gap, without excitons, local fields, phonons or spin–orbit coupling", "program": "dft", "known_error": "In our tests on 54 crystals with direct gaps over 1.2 eV, it missed the refractive index measured below the gap by 3% on average, while Abbe numbers were about a quarter too high, and absorption near the edge was often only half the measured."}, "notes": ["If p, d or f levels of I form a band edge, spin–orbit coupling mixes them, which can shrink the spread between polarisations.", "The remaining notes are on the crystal's structure and ground state.", "The gap in r²SCAN is typically 20 to 30% too narrow, by our tests.", "With spin–orbit coupling a gap in r²SCAN is usually too narrow, so it needn't be nearer the real one than the gap without."], "caution": "Some of these results are doubtful; see the notes after them.", "structure": {"cell": {"a": 9.455, "b": 9.275, "c": 8.887, "beta": 111.42}, "sites": [["Ba", "4e", 0.1588, 0.1923, 0.0398], ["Ba", "4e", 0.2492, 0.6724, 0.9503], ["P", "4e", 0.0374, 0.5559, 0.2376], ["O", "4e", 0.0654, 0.1023, 0.7064], ["O", "4e", 0.0954, 0.5828, 0.4225], ["O", "4e", 0.1166, 0.6658, 0.1644], ["O", "4e", 0.1368, 0.0843, 0.3326], ["I", "4e", 0.4956, 0.0788, 0.7559]], "relaxed_in": "r²SCAN", "starting_structure": "a calculated one from the Materials Project"}, "values": {"refractive_index_at_long_wavelengths": 1.76, "electronic_permittivity": 3.11, "refractive_index_at_589_nm": 1.79, "refractive_index_at_589_nm_by_polarisation": {"at 33° from c": 1.78, "at 54° from a": 1.79, "along b": 1.81}, "birefringence_at_long_wavelengths": 0.027, "birefringence_at_589_nm": 0.03, "abbe_number": 37, "onset_of_direct_absorption_at_1_per_μm_eV": 5.53, "onset_above_band_gap_eV": 0.06, "onset_of_direct_absorption_at_10_per_μm_eV": 5.99, "direct_absorption_at_589_nm_per_μm": 0, "efficiency_of_an_ideal_solar_cell_0.5_μm_thick_by_direct_absorption_percent": 0.0}, "ground_state": {"method": "r²SCAN", "program": "dft", "energy_above_hull_meV_per_atom": 0, "magnetic_order": "none"}, "notes_on_the_results": {"notes": ["Every transition is moved up by 0.45 eV, which makes the least direct gap 5.49 eV, as in HSE06. That is also its band gap, to within 0.02 eV.", "The transition across r²SCAN's least direct gap, at Γ, is allowed: its Kane energy 2|p|²/m is 1.82 eV, as a mean over polarisations. Another strong transition lies only 0.05 eV higher, and isn't counted.", "Some polarisation reaches 1 per μm at 5.50 eV, and at 6.03 eV all of them do, a spread of 0.53 eV. The first polarisation lies along b and the last perpendicular to the bc plane, 90° apart.", "Up to 12 eV, the mean ε₂, smoothed by 0.1 eV, has a peak of 5.2 at 8.0 eV.", "Spin–orbit coupling, which is left out, narrows the least direct gap by 0.28 eV, and may move the onsets by as much.", "The onsets share the error of HSE06's gap. In our tests on crystals other than halides to which it gave 4 to 6 eV, HSE06 missed 14 measured band gaps by 0.4 eV on average, nearly always too narrow, and 28 edges of absorption by as much, either way.", "The remaining notes are on the crystal's structure and ground state.", "The ground state's band edges weren't searched for again with spin–orbit coupling, so its gap with that may be too wide."]}, "run_times": {"this_property": ["HSE06 single point with band energies (32 atoms, 12 k-points, bands at 7 k-points): 25 s on 32 vCPUs (AMD EPYC).", "r²SCAN single point with independent-particle optics (32 atoms, 24 k-points, 307 bands, k·p interpolation between the k-points): 67 s on 16 vCPUs (AMD EPYC).", "r²SCAN single point with independent-particle optics (32 atoms, 24 k-points, 1 k-point for the optics, 117 empty bands): 30 s on 16 vCPUs (AMD EPYC).", "Together these used 39 vCPU-minutes."]}}